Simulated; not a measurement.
{"formula": "Sc4Zn2InGa", "space_group": "R-3m", "property": "surface energy and work function", "of": {"face": "(1 1 -2 0)", "termination": "Sc4Zn2InGa, with Sc4Zn2InGa at 2.40 Å beneath it as cut"}, "method": {"name": "r²SCAN on a slab", "program": "dft", "known_error": "In our r²SCAN tests, work functions were 0.2 eV too low on average and up to 0.7 (37 faces of 16 crystals), and five elements' mean surface energies within 21% of measurement; compounds' are untested."}, "notes": ["The surface stress is rough: in our test on one face of a metal, it went from 0.8 to 1.9 N/m with the mesh and the thickness.", "The cut breaks 12.3 Sc–Sc (3.28 to 3.52 Å), 12.3 Sc–Zn (2.88 to 2.99 Å), 6.2 Sc–Ga (2.90 Å), 6.2 Sc–In (2.97 Å) and 6.2 Zn–In (3.35 Å) bonds per nm², for the two new faces together.", "The slab is bare and stoichiometric. A learned potential (PET-OMat) chose its cut and starting positions, from which r²SCAN relaxed it. A reconstruction may have been missed, and no other thickness was tried."], "values": {"surface_energy_J_per_m2": 1.32, "work_function_eV": 3.98, "tensile_surface_stress_averaged_over_directions_N_per_m": 1.4, "outer_atoms_move_out_from_slab_middle_A": {"Sc": {"least": -0.03, "greatest": 0.08}, "Zn": -0.08, "In": 0.28, "Ga": -0.06}}, "structure": {"cell": {"a": 4.792, "c": 23.459}, "sites": [["Sc", "6c", 0, 0, 0.1293], ["Sc", "6c", 0, 0, 0.3796], ["Zn", "6c", 0, 0, 0.2529], ["In", "3a", 0, 0, 0], ["Ga", "3b", 0, 0, 0.5]], "relaxed_in": "r²SCAN", "starting_structure": "a calculated one from the Alexandria database", "slab": {"atoms": 40, "thickness_A": 12.0, "surface_cell": {"a": 8.29, "b": 8.3, "gamma": 109.5}}}, "ground_state": {"method": "r²SCAN", "program": "dft", "energy_above_hull_meV_per_atom": 12, "magnetic_order": "none"}, "run_times": {"this_property": ["The learned potential PET-OMat, first guess at the structure, which DFT may not use (8 atoms): 11 s on 4 vCPUs (Intel Xeon).", "The learned potential PET-OMat, screening and relaxations of candidate slabs, 3 runs (at most 112 atoms): from 30 s (1 face) to 2.3 min (15 faces) on 16 vCPUs, summing to 3.4 min.", "r²SCAN relaxation in a fixed cell, 6 runs (cell with vacuum): from 22 s (16 atoms, 64 k-points, 4 steps) to 1.7 min (48 atoms, 24 k-points, 5 steps) on 16 vCPUs (Intel Xeon), summing to 7.2 min.", "r²SCAN single point, 11 runs: from 19 s (8 atoms, 1,296 k-points) to 3.0 min (48 atoms, 48 k-points, cell with vacuum) on 16 vCPUs (Intel Xeon), summing to 14 min.", "Together these used 6.7 vCPU-hours.", "These runs were for 6 cuts of its faces together."]}}